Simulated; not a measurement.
{"material": "amorphous SiO₂/largely crystalline HfO₂ with an oxide layer of Pb", "family": "dipole layers between amorphous silica and largely crystalline hafnia", "design": {"dopant": "Pb", "codopant": null, "share": 50}, "added_cations_1e14_per_cm2": {"Pb": 7.26}, "method": "Learned potentials made this structure. NEP89 quenched the two films, and PET-MAD relaxed them, and then, with every mass set to 25 u, melted the middle of the stack at 5000 K, held it at 3200 K for 4.5 ps, cooled it to 1400 K in 9 ps and then to 100 K, and relaxed it. r²SCAN at 500 eV (PAW, Γ point, dipole correction) then relaxed it for up to 12 steps, towards 0.12 eV/Å. Atoms tagged 0 stayed where the potentials put them, and those tagged 2 moved as one body. The undoped stacks' and crystalline oxides' values were calculated beforehand in the DFT code, with the same PAW files. A threshold shift is the vacuum step of a blank, which is the same stack with a layer of HfO₂, less this stack's.", "check_against_measurements": "This method missed its check: for six elements, differences between mean shifts were 0.32 V off, where 0.25 was allowed and predicting no change gives 0.44. That supports a large change's direction, and not its size. The other quantities are unchecked. No measured shift was compared for Pb.", "limits": "There is no silicon channel, gate metal or fixed charge, and the layer was put at the interface by hand. The potentials have no explicit long-range electrostatics. PET-MAD's energies favour large dipoles more than r²SCAN's do, so it probably exaggerates differences between layers. The slab's free faces can set its gap. The melt's height is fixed by an assumed volume for each oxide, which the added thickness mostly repeats.", "note": "This is one small glass. Its step scatters from glass to glass by 0.6 to 1.2 V, depending on the layer, so only the mean of many is a prediction. A state's shares are as the DFT code divides it among the atoms, and another division would give other shares.", "zero_of_the_shifts": "The blank only adds HfO₂ to HfO₂, which should shift nothing, yet its vacuum step lies 0.26 ± 0.05 V from that of the stack with no layer, for an unknown cause. So the zero of these shifts is unsure by about that much, and those from the blank were mostly more negative than the measured ones.", "threshold_shift_of_all_cells_V": {"mean": -0.876, "standard_error": 0.071, "cells": 128, "mean_from_the_stack_with_no_layer": -0.611}, "r2SCAN": {"vacuum_step_hafnia_less_silica_eV": -0.598, "slab_gap_eV": 3.155, "highest_filled_state_shares": {"O": 0.76, "Si": 0.0, "Hf": 0.04, "Pb": 0.2}, "lowest_empty_state_shares": {"O": 0.36, "Si": 0.02, "Hf": 0.02, "Pb": 0.6}, "threshold_shift_V": -0.921, "largest_force_left_eV_per_angstrom": 0.073, "dopants": {"Pb": {"effective_coordination_number": 3.6, "oxygen_bond_angstrom": 2.325, "share_of_its_oxygens_on_Si": 0.3, "share_of_its_oxygens_on_Hf": 0.7}}, "Si_O_Si_bridges": 47, "oxygens_on_one_Si": 3, "O_O_bonds": 0}, "structure_from_the_learned_potentials": {"cell_angstrom": [10.5, 10.5, 30.0], "elements": "O Si O Si O O O Si O O Si Si O O Si Si O Si O Si O O O O O O Si O O Si Si O Si O O O O O O O O O Si O Si Si Si Si O O O O O O O O Si Si O O O O Si Si O O Si O O O O Si O O Hf O Hf O O O O O O O Hf Hf O Hf O O O O O O O O O O O Hf O Hf O O O Hf Hf O Hf O Hf O O O O Hf O O O O O Hf Hf Hf O Hf O Hf O O O O O Hf Hf O Hf Hf Hf O Hf O Hf O Pb O O O Pb Pb Pb O Pb Pb O Pb O O O Pb", "tags": "1001101011100111000101100011100111001000000110010111100010001011001111101211211111111112221221112222222121112221222121212221111122212112222111221111111111111111", "positions_angstrom": [[5.946, 1.234, 12.399], [8.084, 5.656, 6.734], [2.458, 1.23, 7.93], [0.873, 1.663, 12.145], [4.15, 6.116, 10.044], [4.621, 7.228, 5.639], [2.538, 3.165, 9.957], [8.967, 0.831, 7.318], [4.198, 7.165, 12.434], [5.849, 8.148, 10.68], [3.07, 3.42, 11.458], [7.81, 8.662, 6.936], [7.625, 8.585, 8.569], [8.443, 6.652, 10.778], [3.253, 6.392, 11.351], [6.577, 9.173, 9.658], [8.011, 5.58, 8.362], [2.859, 3.557, 5.901], [8.404, 7.239, 6.407], [8.405, 6.462, 12.392], [5.014, 1.647, 7.377], [8.892, 4.916, 12.741], [8.79, 1.754, 11.165], [6.356, 9.006, 6.304], [0.539, 3.223, 8.099], [4.599, 8.04, 8.102], [6.009, 2.526, 11.412], [9.299, 4.251, 10.241], [9.547, 7.326, 13.167], [5.016, 5.669, 6.053], [3.93, 6.607, 8.529], [7.315, 10.179, 10.651], [1.242, 7.386, 9.367], [2.713, 4.963, 11.936], [9.648, 1.973, 6.37], [4.716, 5.544, 7.631], [1.028, 0.977, 10.618], [10.43, 6.488, 9.086], [6.643, 5.344, 5.969], [5.637, 10.237, 8.892], [2.336, 6.854, 8.286], [2.965, 3.714, 7.513], [6.07, 1.26, 8.524], [7.233, 3.483, 11.831], [5.688, 7.866, 12.276], [10.417, 3.417, 6.58], [4.815, 8.59, 6.573], [8.551, 0.213, 11.47], [9.85, 0.458, 8.613], [9.764, 9.737, 11.015], [8.121, 10.404, 13.055], [2.339, 2.359, 12.435], [1.902, 7.184, 10.881], [3.967, 4.629, 5.306], [7.546, 1.38, 7.877], [0.984, 8.976, 9.178], [6.477, 0.15, 13.491], [3.644, 0.997, 6.788], [3.87, 9.921, 6.358], [9.304, 4.615, 6.349], [4.649, 3.354, 11.671], [1.226, 3.705, 5.598], [9.06, 5.721, 9.595], [8.904, 3.436, 11.622], [8.76, 9.914, 6.531], [3.258, 1.998, 5.542], [0.225, 10.293, 9.801], [5.748, 9.208, 13.195], [5.99, 2.181, 9.837], [6.871, 6.872, 12.815], [0.502, 0.575, 13.252], [2.073, 2.758, 8.465], [1.496, 5.132, 20.699], [3.258, 9.062, 22.872], [8.417, 3.63, 19.206], [8.46, 7.667, 21.082], [1.506, 7.948, 23.158], [1.46, 7.679, 20.983], [1.475, 10.36, 20.834], [3.177, 4.943, 18.76], [10.201, 10.123, 18.967], [4.984, 2.426, 21.007], [10.103, 7.568, 19.109], [6.738, 4.97, 18.748], [3.214, 0.968, 20.552], [3.285, 6.296, 20.54], [8.549, 10.387, 21.001], [10.256, 0.035, 24.26], [8.505, 4.133, 24.686], [5.004, 4.132, 24.694], [8.721, 6.944, 16.407], [8.508, 1.327, 24.635], [1.508, 9.387, 24.684], [3.112, 7.572, 19.017], [8.502, 5.143, 20.632], [5.05, 7.599, 20.97], [10.255, 9.063, 22.871], [8.504, 9.385, 24.686], [5.005, 6.575, 24.637], [3.257, 5.282, 24.262], [10.253, 1.285, 22.676], [3.258, 0.032, 24.263], [1.503, 6.577, 24.629], [8.511, 2.435, 20.984], [1.502, 1.328, 24.633], [10.266, 1.008, 20.611], [10.257, 6.217, 20.617], [8.47, 3.229, 17.128], [6.756, 0.033, 24.263], [3.258, 3.813, 22.872], [8.504, 2.697, 23.16], [1.491, 2.43, 20.946], [6.752, 3.814, 22.873], [3.258, 1.286, 22.68], [5.006, 9.384, 24.69], [1.53, 3.638, 19.21], [6.75, 6.536, 22.681], [4.968, 10.434, 20.536], [6.753, 9.064, 22.87], [10.188, 2.396, 19.081], [10.255, 6.535, 22.676], [8.504, 7.948, 23.16], [6.754, 5.282, 24.264], [1.47, 8.909, 19.245], [3.294, 2.396, 19.084], [8.53, 9.017, 19.522], [7.103, 10.279, 18.941], [5.021, 3.621, 19.206], [1.508, 4.135, 24.686], [3.257, 6.536, 22.679], [5.009, 1.326, 24.639], [5.0, 5.116, 20.618], [8.507, 6.574, 24.63], [10.374, 6.501, 17.272], [6.712, 6.335, 20.526], [10.257, 3.811, 22.871], [5.006, 7.946, 23.161], [1.507, 2.697, 23.159], [10.257, 5.283, 24.259], [7.091, 7.56, 18.904], [6.754, 1.028, 20.57], [10.325, 4.995, 18.719], [5.005, 2.696, 23.163], [6.754, 1.288, 22.679], [9.947, 9.366, 14.215], [2.868, 10.321, 18.738], [4.977, 3.18, 17.121], [6.419, 0.673, 14.987], [3.271, 1.663, 16.851], [10.123, 1.749, 16.894], [3.014, 6.47, 16.884], [10.419, 3.038, 12.318], [6.725, 6.455, 16.961], [6.67, 2.922, 15.679], [1.265, 7.984, 17.258], [0.558, 5.351, 13.636], [6.732, 2.462, 19.154], [1.48, 2.946, 17.222], [1.027, 5.631, 15.911], [5.024, 9.122, 18.74]]}, "structure_after_r2SCAN": {"cell_angstrom": [10.5, 10.5, 30.0], "elements": "O Si O Si O O O Si O O Si Si O O Si Si O Si O Si O O O O O O Si O O Si Si O Si O O O O O O O O O Si O Si Si Si Si O O O O O O O O Si Si O O O O Si Si O O Si O O O O Si O O Hf O Hf O O O O O O O Hf Hf O Hf O O O O O O O O O O O Hf O Hf O O O Hf Hf O Hf O Hf O O O O Hf O O O O O Hf Hf Hf O Hf O Hf O O O O O Hf Hf O Hf Hf Hf O Hf O Hf O Pb O O O Pb Pb Pb O Pb Pb O Pb O O O Pb", "tags": "1001101011100111000101100011100111001000000110010111100010001011001111101211211111111112221221112222222121112221222121212221111122212112222111221111111111111111", "positions_angstrom": [[5.827, 1.183, 12.268], [8.084, 5.656, 6.734], [2.458, 1.23, 7.93], [0.871, 1.659, 12.144], [4.153, 6.117, 10.038], [4.621, 7.228, 5.639], [2.528, 3.162, 9.951], [8.967, 0.831, 7.318], [4.154, 7.185, 12.41], [5.837, 8.15, 10.647], [3.068, 3.421, 11.445], [7.81, 8.662, 6.936], [7.625, 8.585, 8.569], [8.421, 6.645, 10.766], [3.238, 6.389, 11.331], [6.584, 9.18, 9.655], [8.011, 5.58, 8.362], [2.859, 3.557, 5.901], [8.404, 7.239, 6.407], [8.336, 6.443, 12.38], [5.014, 1.647, 7.377], [8.836, 4.888, 12.688], [8.814, 1.74, 11.129], [6.356, 9.006, 6.304], [0.539, 3.223, 8.099], [4.599, 8.04, 8.102], [5.977, 2.519, 11.366], [9.288, 4.24, 10.208], [9.457, 7.3, 13.167], [5.016, 5.669, 6.053], [3.93, 6.607, 8.529], [7.336, 10.185, 10.628], [1.237, 7.388, 9.36], [2.732, 4.958, 11.907], [9.648, 1.973, 6.37], [4.716, 5.544, 7.631], [1.036, 0.966, 10.615], [10.43, 6.488, 9.086], [6.643, 5.344, 5.969], [5.637, 10.237, 8.892], [2.336, 6.854, 8.286], [2.965, 3.714, 7.513], [6.07, 1.26, 8.524], [7.225, 3.415, 11.82], [5.65, 7.852, 12.233], [10.417, 3.417, 6.58], [4.815, 8.59, 6.573], [8.549, 0.214, 11.487], [9.85, 0.458, 8.613], [9.763, 9.733, 11.029], [8.042, 10.469, 13.045], [2.339, 2.366, 12.423], [1.887, 7.177, 10.869], [3.967, 4.629, 5.306], [7.546, 1.38, 7.877], [0.984, 8.976, 9.178], [6.394, 0.156, 13.398], [3.644, 0.997, 6.788], [3.87, 9.921, 6.358], [9.304, 4.615, 6.349], [4.647, 3.38, 11.645], [1.226, 3.705, 5.598], [9.056, 5.723, 9.594], [8.89, 3.413, 11.583], [8.76, 9.914, 6.531], [3.258, 1.998, 5.542], [0.215, 10.288, 9.81], [5.709, 9.191, 13.141], [5.969, 2.228, 9.787], [6.787, 6.814, 12.758], [0.5, 0.599, 13.264], [2.073, 2.758, 8.465], [0.551, 5.052, 20.035], [2.283, 8.979, 22.193], [7.467, 3.589, 18.57], [7.494, 7.606, 20.395], [0.531, 7.865, 22.478], [0.493, 7.613, 20.317], [0.498, 10.285, 20.158], [2.243, 4.879, 18.1], [9.226, 10.081, 18.27], [4.028, 2.343, 20.328], [9.181, 7.518, 18.445], [5.781, 4.914, 18.102], [2.25, 0.899, 19.876], [2.317, 6.222, 19.882], [7.583, 10.314, 20.323], [9.282, -0.048, 23.581], [7.53, 4.049, 24.007], [4.029, 4.049, 24.014], [7.829, 6.827, 15.785], [7.533, 1.243, 23.956], [0.533, 9.303, 24.005], [2.061, 7.479, 18.323], [7.542, 5.088, 19.983], [4.069, 7.538, 20.266], [9.28, 8.979, 22.192], [7.53, 9.301, 24.007], [4.03, 6.492, 23.957], [2.282, 5.199, 23.583], [9.278, 1.202, 21.996], [2.283, -0.052, 23.584], [0.528, 6.493, 23.95], [7.549, 2.36, 20.313], [0.527, 1.245, 23.954], [9.29, 0.946, 19.931], [9.315, 6.15, 19.956], [7.566, 3.294, 16.49], [5.781, -0.05, 23.583], [2.284, 3.729, 22.192], [7.529, 2.614, 22.481], [0.517, 2.351, 20.261], [5.777, 3.73, 22.194], [2.283, 1.202, 22.001], [4.032, 9.3, 24.01], [0.568, 3.557, 18.531], [5.776, 6.453, 22.001], [3.998, 10.365, 19.852], [5.778, 8.981, 22.191], [9.22, 2.343, 18.409], [9.281, 6.451, 21.997], [7.53, 7.864, 22.481], [5.78, 5.198, 23.585], [0.495, 8.884, 18.576], [2.339, 2.335, 18.423], [7.565, 8.961, 18.841], [6.124, 10.21, 18.271], [4.07, 3.55, 18.548], [0.534, 4.051, 24.007], [2.282, 6.452, 22.0], [4.034, 1.243, 23.959], [4.037, 5.053, 19.958], [7.532, 6.49, 23.951], [9.467, 6.469, 16.665], [5.751, 6.272, 19.853], [9.282, 3.727, 22.192], [4.031, 7.862, 22.482], [0.533, 2.613, 22.48], [9.282, 5.199, 23.58], [6.138, 7.498, 18.219], [5.787, 0.961, 19.891], [9.372, 4.943, 18.096], [4.03, 2.612, 22.484], [5.78, 1.204, 21.999], [9.95, 9.299, 14.3], [1.902, 10.264, 18.065], [4.011, 3.157, 16.484], [6.199, 0.742, 14.856], [2.342, 1.595, 16.166], [9.124, 1.718, 16.199], [2.224, 6.388, 16.331], [10.409, 3.038, 12.287], [5.809, 6.369, 16.288], [5.798, 2.983, 15.118], [0.257, 8.062, 16.477], [0.478, 5.35, 13.388], [5.79, 2.398, 18.473], [0.536, 2.815, 16.567], [0.29, 5.44, 15.601], [4.082, 9.047, 18.069]]}, "run_times": ["melt and quench of 2 cells with the learned potential PET-MAD, 64 runs (160 atoms): 1,930 to 5,071 s each on 4 vCPUs (AMD EPYC, Intel Xeon).", "r²SCAN relaxation, 128 runs (160 atoms): 90 to 915 s each on 16 vCPUs (AMD EPYC, Intel Xeon).", "HSE06 single point, 4 runs (160 atoms): 415 to 471 s each on 16 vCPUs (AMD EPYC)."]}